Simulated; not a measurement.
{"about": "The threshold displacement energy is the least kinetic energy that one atom of a crystal has to be given for a defect to be left behind. It decides which ions and electrons damage the crystal in plasma etching, ion implantation and electron microscopy, and it depends strongly on the direction of the kick.", "case": "O, bonded to 4 Al, in Al2O3 (corundum structure), kicked in one direction (random direction 5, along [−0.77 −0.23 1 0.05], 53° from pointing at a bonded neighbour)", "series": ["Displacing O, bonded to 4 Al, in Al2O3 (corundum structure), as the kick's direction (indexed in hexagonal axes) changes", "Displacing an atom X, bonded to 4 A, in crystals A2X3 of the corundum structure, with the kick's direction fixed (random direction 5, along [−0.77 −0.23 1 0.05], 53° from pointing at a bonded neighbour), as the crystal changes"], "method": "Born–Oppenheimer molecular dynamics in r²SCAN, in VASP (plane waves to 400 eV, the PAW files Al_GW, O_GW_new, the Γ point alone, no spin, and Gaussian smearing of 0.1 eV), in a cell of 190 atoms at the lattice constants of r²SCAN. One atom of the relaxed crystal is given the kick, and our own velocity Verlet integrator moves the atoms on VASP's forces. Friction on the half of the atoms that lie farthest from the kick stands in for the rest of the crystal. A trajectory ends once every atom is back on a site of its own element, though not necessarily its first one, or once the damage has stopped changing. What is left is then relaxed, and counts as damage if an atom is still out of place and the cell lies over 0.5 eV above the perfect one. The kick is raised in strides of 20%, or more while no atom gets far, and the first stride that leaves damage is halved. Where an atom first went over 1.8 bonds and came back, at under two thirds of the threshold, the kicks 9.5% on either side are tried too.", "limits": "The nuclei are classical and start at rest, with no thermal or zero-point motion, which would blur the threshold. The electrons stay in their lowest state without spin, so excited states and doping play no part. The cell as a whole is neutral, though a vacancy and an interstitial in it can take opposite charges. Damage counts as lasting if it's still there at the end, however small the barrier to its healing, so much of it may not survive at room temperature. A stronger kick doesn't always leave more damage, and a narrow window of damage can be missed between the kicks that were tried, or below them.", "tests_of_the_method": "The cell's size, the friction and the rules for ending a trajectory were tested without DFT, on 180 thresholds in eight classical models of Si, diamond, SiC, GaN, CdTe, quartz and MgO, against longer runs in cells of about 4,000 atoms with no friction, and with the damage relaxed in both. Of the thresholds for any damage, 60% were the same and 86% within 20%, but 8% differed by over a factor of 1.5, and those for a vacancy and an interstitial did about as well. In the same models a search in steps of 9.5% found a lower window of damage in a tenth of the cases, a median 30% lower. The PAW files' errors at short range are from two free atoms' energy in r²SCAN, in VASP at 400 eV, less that with all electrons, in PySCF. Of 24 relaxed vacancy–interstitial pairs that were drawn at random (in Al2O3, AlN, GaAs, Ge, MgO, Si3N4, SiC, SiGe, SiO2), and run for 0.5 ps at about 250 K, 24 lasted. ", "lab_check": "In oxides this method missed its check against measurements. It sets r²SCAN's least threshold for a vacancy and an interstitial, over 10 to 16 directions, against one study's least threshold for each atom, as measured by irradiation with electrons: Al in Al2O3, 16.4 against 18 eV (−9%, Radiation Effects 74, 181 (1983)); O in Al2O3, 21.6 against 76 eV (−72%, Radiation Effects 74, 181 (1983)); O in MgO, 19.7 against 49 eV (−60%, J. Chem. Phys. 90, 807 (1989)). Other measurements for O in Al2O3 run from 40 to 90 eV. The median error is 60%, against a pass mark of 25%. Of the 3 pairs whose measured values differ by a factor of 1.5 or more, 3 are in the right order, against a mark of 80%, and the error in their log ratios is 81% of those ratios' size, against a mark of 50%. That is 3 of the 6 atoms that were planned, and the rest were left out for their cost and their little use in chips. Our damage may be among any element and has to last only a picosecond or less, whereas a measurement is put down to one element, and sees only defects that last far longer. The cause of the miss isn't known. These lowest pairs were each run for 0.5 ps at about 280 K and at 890 K. That of O in Al2O3 healed in one of its two runs, but the next lowest, at 23.7 eV, lasted, as did the other two.", "crystal_in_r²SCAN": {"name": "Al2O3 (corundum structure)", "axes_in_which_directions_are_indexed_Å": {"a": [4.753, 0.0, 0.0], "b": [-2.376, 4.116, 0.0], "c": [0.0, 0.0, 12.973]}, "volume_per_atom_Å³": 8.46, "masses_Da": {"Al": 26.98, "O": 16.0}, "shortest_distance_between_the_supercell's_images_Å": 12.7, "the_struck_atom's_bonds_Å": {"Al": [1.85, 1.85, 1.97, 1.97]}, "the_struck_atom's_Bader_charge": -1.68, "mean_Bader_charges": {"Al": 2.52, "O": -1.68}}, "direction": {"name": "random direction 5, along [−0.77 −0.23 1 0.05], 53° from pointing at a bonded neighbour", "unit_vector": [-0.734, -0.672, 0.094], "atoms_near_its_line": [{"element": "Al", "ahead_Å": 0.33, "aside_Å": 1.82}, {"element": "Al", "ahead_Å": 0.95, "aside_Å": 1.73}, {"element": "Al", "ahead_Å": 1.19, "aside_Å": 1.56}, {"element": "O", "ahead_Å": 2.45, "aside_Å": 0.59}, {"element": "Al", "ahead_Å": 2.84, "aside_Å": 1.52}, {"element": "Al", "ahead_Å": 3.82, "aside_Å": 1.65}, {"element": "O", "ahead_Å": 4.25, "aside_Å": 1.78}, {"element": "O", "ahead_Å": 4.51, "aside_Å": 1.49}]}, "threshold_displacement_energy_in_r²SCAN": {"for_any_lasting_damage": {"eV": 23.7, "between_eV": [22.6, 24.8]}, "for_a_vacancy_and_an_interstitial": {"eV": 23.7, "between_eV": [22.6, 24.8]}, "about": "Each is the middle of the two kicks that it lies between. The second needs an empty site: one that is left over when as many sites as possible are each given an atom of their own, within 0.8 of their shortest bond, or 0.65 for an atom of another element that has a nearer site. The second is usually sought up to three times the first, or 153 eV. The first also counts switched bonds and swapped atoms, if they cost over 0.5 eV. Either counts damage among any of the crystal's elements, and not only the struck one."}, "kicks_tried_in_r²SCAN": [{"kick_eV": 11.9, "outcome": "no damage: the crystal healed", "farthest_move_of_the_struck_atom_Å": 1.24, "most_kinetic_energy_of_another_atom_eV": 2.6, "fs": 64, "steps": 30, "drift_in_energy_as_percent_of_the_kick": 1.9}, {"kick_eV": 14.3, "outcome": "no damage: the crystal healed", "farthest_move_of_the_struck_atom_Å": 1.38, "most_kinetic_energy_of_another_atom_eV": 3.3, "fs": 69, "steps": 34, "drift_in_energy_as_percent_of_the_kick": 1.8}, {"kick_eV": 17.2, "outcome": "no damage: the crystal healed", "farthest_move_of_the_struck_atom_Å": 1.56, "most_kinetic_energy_of_another_atom_eV": 4.2, "fs": 73, "steps": 38, "drift_in_energy_as_percent_of_the_kick": 1.6}, {"kick_eV": 20.6, "outcome": "no damage: the crystal healed", "farthest_move_of_the_struck_atom_Å": 1.83, "most_kinetic_energy_of_another_atom_eV": 4.9, "fs": 99, "steps": 53, "drift_in_energy_as_percent_of_the_kick": 1.8}, {"kick_eV": 22.6, "outcome": "no damage: the crystal healed", "farthest_move_of_the_struck_atom_Å": 2.09, "most_kinetic_energy_of_another_atom_eV": 5.0, "fs": 114, "steps": 59, "drift_in_energy_as_percent_of_the_kick": 1.1}, {"kick_eV": 24.8, "outcome": "damage (empty sites: 1 O; atoms between sites or sharing one: 2 O)", "farthest_move_of_the_struck_atom_Å": 3.09, "most_kinetic_energy_of_another_atom_eV": 4.9, "stored_energy_eV": 11.45, "fs": 296, "steps": 101, "drift_in_energy_as_percent_of_the_kick": 1.4}], "course_of_the_weakest_damaging_kick_in_r²SCAN": {"kick_eV": 24.8, "columns": ["fs", "the struck atom's distance from its site, Å", "its kinetic energy, eV", "the cell's potential energy, eV"], "rows": [[2.62, 0.45, 22.97, 1.84], [3.99, 0.67, 20.71, 4.07], [5.44, 0.89, 17.57, 7.02], [8.83, 1.33, 10.49, 12.47], [13.35, 1.75, 5.48, 14.07], [19.2, 2.14, 2.6, 15.54], [27.83, 2.51, 2.29, 17.26], [42.07, 2.93, 1.45, 18.92], [63.65, 2.91, 0.45, 19.45], [92.97, 2.67, 0.23, 17.88], [139.11, 2.29, 0.5, 17.34], [210.23, 2.48, 0.15, 15.64]], "highest_potential_energy": {"eV": 20.34, "as_percent_of_the_kick": 82, "fs": 53.6, "the_struck_atom's_distance_from_its_site_Å": 3.09}, "most_kinetic_energy_of_another_atom": {"element": "O", "eV": 4.91, "fs": 14.7}, "closest_approaches_Å": {"Al–Al": 2.45, "Al–O": 1.46, "O–O": 1.31}, "error_of_the_PAW_files_for_two_free_atoms_that_close_as_percent_of_the_kick": {"Al–O": 0.2, "O–O": 0.1}}, "what_it_leaves_in_r²SCAN": {"kick_eV": 24.8, "the_struck_atom_ends": "on another site of its own element, 2.4 Å from its start", "empty_sites": [{"element": "O", "from_the_struck_atom's_site_Å": 0.0}], "atoms_out_of_place": 2, "those_atoms": [{"atom": "another O (number 138)", "moved_Å": 2.08, "nearest_site": "O", "from_that_site_Å": 0.75, "from_the_nearest_empty_site_or_its_periodic_image_Å": 4.08, "shares_that_site_with_number": 65, "neighbours_Å": [["O", 1.45], ["Al", 1.85], ["Al", 1.91], ["Al", 2.26]]}, {"atom": "another O (number 65)", "moved_Å": 0.72, "nearest_site": "O", "from_that_site_Å": 0.72, "from_the_nearest_empty_site_or_its_periodic_image_Å": 5.18, "shares_that_site_with_number": 138, "neighbours_Å": [["O", 1.45], ["Al", 1.85], ["Al", 1.92], ["Al", 2.22]]}], "atoms_that_took_a_like_atom's_site": 1, "stored_energy_eV": 11.45, "stored_as_percent_of_the_kick": 46}, "energies_by_method": {"about": "Single points in VASP, without spin, on the r²SCAN structures from the kick of 24.8 eV, each less the perfect cell's energy in the same method. They show how far the methods agree on the energies behind the threshold, and aren't thresholds themselves.", "potential_energy_of_its_highest_frame": {"r²SCAN": {"eV": 20.34}, "PBEsol": {"eV": 19.02, "percent_over_r²SCAN": -6.5}, "RPBE": {"eV": 19.57, "percent_over_r²SCAN": -3.8}, "HSE06": {"eV": 19.94, "percent_over_r²SCAN": -1.9}, "with_other_settings": {"r²SCAN on four k-points": {"eV": 20.37, "percent_over_r²SCAN": 0.2}}, "the_methods_agree_on_its_sign": true}, "energy_stored_in_the_relaxed_damage": {"r²SCAN": {"eV": 11.45}, "PBEsol": {"eV": 10.6, "percent_over_r²SCAN": -7.4}, "RPBE": {"eV": 10.91, "percent_over_r²SCAN": -4.7}, "HSE06": {"eV": 11.22, "percent_over_r²SCAN": -2.0}, "with_other_settings": {"r²SCAN on four k-points": {"eV": 11.48, "percent_over_r²SCAN": 0.2}}, "the_methods_agree_on_its_sign": true}, "spin": "In r²SCAN, a start from parallel moments on the atoms around the damage finds no lower state with spin."}, "projectiles_from_r²SCAN's_threshold_for_any_damage": {"about": "The least energy with which each could hand a free atom of this element 23.7 eV, in one head-on collision. These aren't a real ion's thresholds: it loses energy on its way in and pushes on several atoms at once, but in a compound can hand on more by way of another element's atom.", "ions_eV": {"H": 106.0, "He": 37.0, "B": 24.6, "F": 23.9, "Ar": 29.0, "As": 40.9, "Xe": 61.2}, "electron_keV": 151.0}, "repeats": [{"method": "PBEsol in place of r²SCAN, at its own lattice constants", "about": "Its search began at the main one's two deciding kicks, and has the same steps of 9.5%, so a smaller change may not show. Even two runs of one kick with the same settings can end differently, as tiny differences grow, so a change needn't come from what was altered.", "threshold_for_any_lasting_damage_eV": 23.7, "percent_over_the_main_one": 0, "kicks_that_left_no_damage_eV": [22.6], "kicks_that_left_damage_eV": [24.8]}], "structures": {"about": "Lengths are in Å, positions are Cartesian, and atoms are counted from 0.", "primitive_cell": {"symbols": ["Al", "Al", "Al", "Al", "O", "O", "O", "O", "O", "O"], "cell": [[2.3763, 1.3719, 4.3244], [-2.3763, 1.3719, 4.3244], [0.0, -2.7439, 4.3244]], "positions": [[0.0, 0.0, 8.4078], [0.0, 0.0, 4.5653], [0.0, 0.0, 11.0518], [0.0, 0.0, 1.9213], [-0.9205, -1.3719, 5.4054], [0.9205, 1.3719, 7.5676], [1.6484, -0.1112, 5.4054], [-1.6484, 0.1112, 7.5676], [-0.7279, 1.4831, 5.4054], [0.7279, -1.4831, 7.5676]]}, "struck_atom_of_the_primitive_cell": 4, "supercell_in_primitive_vectors": [[2, -3, 0], [-3, 0, 2], [0, 2, -3]], "struck_atom_of_the_supercell": {"number": 4, "starts_at": [-5.671, -4.116, -3.243]}, "supercell_after_the_kick_of_24.8_eV": {"symbols": ["Al", "Al", "Al", "Al", "O", "O", "O", "O", "O", "O", "Al", "Al", "Al", "Al", "O", "O", "O", "O", "O", "O", "Al", "Al", "Al", "Al", "O", "O", "O", "O", "O", "O", "Al", "Al", "Al", "Al", "O", "O", "O", "O", "O", "O", "Al", "Al", "Al", "Al", "O", "O", "O", "O", "O", "O", "Al", "Al", "Al", "Al", "O", "O", "O", "O", "O", "O", "Al", "Al", "Al", "Al", "O", "O", "O", "O", "O", "O", "Al", "Al", "Al", "Al", "O", "O", "O", "O", "O", "O", "Al", "Al", "Al", "Al", "O", "O", "O", "O", "O", "O", "Al", "Al", "Al", "Al", "O", "O", "O", "O", "O", "O", "Al", "Al", "Al", "Al", "O", "O", "O", "O", "O", "O", "Al", "Al", "Al", "Al", "O", "O", "O", "O", "O", "O", "Al", "Al", "Al", "Al", "O", "O", "O", "O", "O", "O", "Al", "Al", "Al", "Al", "O", "O", "O", "O", "O", "O", "Al", "Al", "Al", "Al", "O", "O", "O", "O", "O", "O", "Al", "Al", "Al", "Al", "O", "O", "O", "O", "O", "O", "Al", "Al", "Al", "Al", "O", "O", "O", "O", "O", "O", "Al", "Al", "Al", "Al", "O", "O", "O", "O", "O", "O", "Al", "Al", "Al", "Al", "O", "O", "O", "O", "O", "O"], "cell": [[11.8813, -1.3719, -4.3244], [-7.1288, -9.6036, -4.3244], [-4.7525, 10.9755, -4.3244]], "positions": [[-4.75, -2.74, -0.23], [-4.79, -2.82, -4.03], [-4.75, -2.75, 2.41], [-4.75, -2.74, -6.71], [-7.78, -5.3, -3.15], [-3.84, -1.38, -1.08], [-3.1, -2.86, -3.24], [-6.4, -2.63, -1.08], [-5.48, -1.27, -3.24], [-4.02, -4.21, -1.08], [-4.75, -5.49, 4.08], [-4.75, -5.49, 0.23], [-4.75, -5.48, 6.73], [-4.78, -5.39, -2.44], [-5.67, -6.86, 1.08], [-3.84, -4.12, 3.25], [-3.11, -5.59, 1.08], [-6.4, -5.39, 3.25], [-5.48, -4.01, 1.09], [-4.02, -6.97, 3.24], [-7.12, 1.37, -0.24], [-7.12, 1.38, -4.09], [-7.13, 1.37, 2.4], [-7.13, 1.38, -6.73], [-8.05, 0.01, -3.24], [-6.22, 2.74, -1.08], [-5.48, 1.26, -3.24], [-8.77, 1.48, -1.09], [-7.86, 2.85, -3.25], [-6.4, -0.11, -1.08], [2.36, -6.87, -0.25], [2.37, -6.85, -4.08], [2.33, -6.75, 2.38], [2.37, -6.86, -6.72], [1.46, -8.23, -3.24], [3.29, -5.49, -1.07], [4.02, -6.97, -3.24], [0.72, -6.74, -1.09], [1.65, -5.38, -3.23], [3.11, -8.34, -1.08], [0.01, -2.75, -0.24], [0.0, -2.75, -4.09], [-0.01, -2.73, 2.41], [0.0, -2.74, -6.73], [-0.91, -4.12, -3.25], [0.92, -1.37, -1.08], [1.65, -2.86, -3.24], [-1.64, -2.67, -1.07], [-0.72, -1.28, -3.25], [0.73, -4.22, -1.08], [0.0, -5.48, 4.08], [-0.01, -5.48, 0.24], [0.0, -5.49, 6.73], [0.0, -5.49, -2.4], [-0.93, -6.85, 1.08], [0.91, -4.1, 3.25], [1.65, -5.56, 1.08], [-1.65, -5.37, 3.25], [-0.73, -4.0, 1.09], [0.7, -6.96, 3.22], [-2.42, 1.26, -0.21], [-2.38, 1.37, -4.1], [-2.39, 1.38, 2.42], [-2.38, 1.36, -6.73], [-3.28, 0.0, -3.23], [-1.57, 2.21, -1.55], [-0.69, 1.21, -3.33], [-4.05, 1.47, -1.06], [-3.15, 2.89, -3.3], [-1.64, -0.2, -1.07], [-2.38, -1.37, 4.09], [-2.37, -1.42, 0.24], [-2.38, -1.38, 6.73], [-2.37, -1.39, -2.4], [-3.3, -2.76, 1.09], [-1.46, 0.01, 3.24], [-0.73, -1.48, 1.09], [-4.03, -1.27, 3.25], [-3.11, 0.07, 1.09], [-1.65, -2.85, 3.24], [-4.76, 2.74, 4.09], [-4.76, 2.74, 0.25], [-4.75, 2.74, 6.73], [-4.76, 2.75, -2.41], [-5.68, 1.36, 1.09], [-3.84, 4.12, 3.25], [-3.15, 2.6, 1.14], [-6.4, 2.85, 3.24], [-5.48, 4.23, 1.08], [-4.03, 1.25, 3.26], [4.75, -2.75, -0.24], [4.75, -2.74, -4.08], [4.75, -2.73, 2.4], [4.76, -2.73, -6.72], [3.84, -4.12, -3.23], [5.67, -1.38, -1.08], [6.4, -2.86, -3.24], [3.11, -2.63, -1.08], [4.02, -1.26, -3.24], [5.48, -4.23, -1.07], [2.38, 1.37, -0.25], [2.39, 1.36, -4.1], [2.39, 1.4, 2.4], [2.38, 1.38, -6.73], [1.47, -0.01, -3.25], [3.29, 2.74, -1.08], [4.03, 1.26, -3.25], [0.73, 1.5, -1.09], [1.66, 2.85, -3.26], [3.11, -0.11, -1.08], [2.38, -1.35, 4.08], [2.38, -1.36, 0.24], [2.38, -1.37, 6.72], [2.38, -1.38, -2.4], [1.46, -2.72, 1.08], [3.3, 0.02, 3.24], [4.02, -1.47, 1.08], [0.73, -1.25, 3.24], [1.64, 0.13, 1.07], [3.1, -2.81, 3.24], [-0.01, 5.51, -0.24], [0.0, 5.49, -4.07], [-0.02, 5.51, 2.44], [0.0, 5.49, -6.72], [-0.93, 4.11, -3.21], [0.92, 6.86, -1.08], [1.64, 5.38, -3.23], [-1.65, 5.7, -1.09], [-0.73, 6.98, -3.25], [0.74, 4.01, -1.07], [0.0, 2.75, 4.09], [0.05, 2.8, 0.31], [0.0, 2.74, 6.72], [0.04, 2.69, -2.48], [-0.93, 1.39, 1.05], [0.92, 4.14, 3.26], [1.67, 2.66, 1.09], [-1.64, 2.86, 3.24], [-1.55, 3.31, -0.59], [0.73, 1.28, 3.23], [0.0, -0.02, 8.38], [0.0, 0.0, 4.56], [0.0, -0.02, 11.04], [0.0, 0.01, 1.91], [-0.92, -1.37, 5.4], [0.93, 1.36, 7.55], [1.65, -0.1, 5.4], [-1.65, 0.1, 7.55], [-0.73, 1.48, 5.4], [0.73, -1.49, 7.56], [-2.38, 6.87, 4.09], [-2.38, 6.88, 0.24], [-2.38, 6.86, 6.73], [-2.37, 6.91, -2.4], [-3.28, 5.48, 1.07], [-1.46, 8.23, 3.25], [-0.71, 6.77, 1.09], [-4.02, 6.97, 3.24], [-3.1, 8.35, 1.08], [-1.66, 5.39, 3.26], [7.13, -1.39, 4.08], [7.12, -1.37, 0.25], [7.13, -1.38, 6.73], [7.12, -1.38, -2.39], [6.21, -2.74, 1.09], [8.05, -0.01, 3.24], [8.77, -1.49, 1.07], [5.48, -1.26, 3.25], [6.4, 0.11, 1.08], [7.86, -2.86, 3.25], [4.76, 5.49, -0.24], [4.75, 5.49, -4.08], [4.76, 5.48, 2.4], [4.75, 5.48, -6.72], [3.83, 4.12, -3.24], [5.67, 6.86, -1.09], [6.4, 5.38, -3.24], [3.11, 5.59, -1.08], [4.02, 6.97, -3.24], [5.48, 4.01, -1.08], [4.75, 2.75, 4.08], [4.75, 2.75, 0.24], [4.75, 2.75, 6.73], [4.75, 2.74, -2.4], [3.84, 1.38, 1.08], [5.67, 4.11, 3.24], [6.4, 2.63, 1.08], [3.11, 2.87, 3.25], [4.03, 4.23, 1.08], [5.48, 1.27, 3.24]]}}, "run_times": ["r²SCAN relaxation of the crystal's own cell in VASP (10 atoms): 78 s on 16 vCPUs (AMD EPYC).", "r²SCAN relaxation in VASP (190 atoms): 475 s on 32 vCPUs (AMD EPYC).", "a leg of a r²SCAN trajectory in VASP, 8 runs (190 atoms): 1,886 to 3,748 s each on 32 vCPUs (AMD EPYC, Intel Xeon).", "r²SCAN relaxation after a trajectory, in VASP (190 atoms): 488 s on 32 vCPUs (AMD EPYC).", "single points in VASP (r²SCAN, PBEsol, RPBE), 3 runs (190 atoms): 118 to 233 s each on 32 vCPUs (AMD EPYC, Intel Xeon).", "single point in VASP (r²SCAN), 4 runs (190 atoms): 345 to 545 s each on 32 vCPUs (AMD EPYC, Intel Xeon).", "single points in VASP (r²SCAN, HSE06), 3 runs (190 atoms): 746 to 983 s each on 32 vCPUs (AMD EPYC).", "r²SCAN single point in VASP, with Bader's charges by critic2 (190 atoms): 174 s on 32 vCPUs (AMD EPYC).", "PBEsol relaxation of the crystal's own cell in VASP (10 atoms): 65 s on 16 vCPUs (AMD EPYC).", "PBEsol relaxation in VASP (190 atoms): 177 s on 32 vCPUs (AMD EPYC).", "a leg of a PBEsol trajectory in VASP, 2 runs (190 atoms): 1,916 to 2,433 s each on 32 vCPUs (AMD EPYC).", "PBEsol relaxation after a trajectory, in VASP (190 atoms): 388 s on 32 vCPUs (AMD EPYC)."]}